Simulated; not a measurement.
{"title": "SiH₃CH₃(g) → SiH₂CH₃* + H*, at the two atoms of one dimer (bare Ge and bare Ge) on Si(001)-2×1", "sort": "dissociative adsorption", "process": "epitaxy on Si from the vapour, or its doping, pretreatment or contamination", "equation": "SiH₃CH₃(g) → SiH₂CH₃* + H*", "surface": "Si(001)-2×1: rows of dimers, eight to a cell. It is clean. The site is the two atoms of one dimer (Ge and Ge), which are bare. In the equation, * marks a group on the surface.", "molecules": ["methylsilane"], "series": [{"series": "dissociative adsorption, as the site's atoms change (reaction: SiH₃CH₃(g) → SiH₂CH₃* + H*; crystal: Si; face: (001)-2×1; cover of the other sites: none; site: the two atoms of one dimer)", "what_changes": "the site's atoms", "here": "at the two atoms of one dimer (bare Ge and bare Ge)"}, {"series": "dissociative adsorption, as the reaction changes (crystal: Si; face: (001)-2×1; cover of the other sites: none; at the two atoms of one dimer (bare Ge and bare Ge))", "what_changes": "the reaction", "here": "SiH₃CH₃(g) → SiH₂CH₃* + H*"}, {"series": "dissociative adsorption, as the crystal changes (reaction: SiH₃CH₃(g) → SiH₂CH₃* + H*; face: (001)-2×1; cover of the other sites: none; strain: that of growth on Si; at the two atoms of one dimer (bare Ge and bare Ge))", "what_changes": "the crystal", "here": "Si"}, {"series": "dissociative adsorption, as the cover of the other sites changes (reaction: SiH₃CH₃(g) → SiH₂CH₃* + H*; crystal: Si; face: (001)-2×1; at the two atoms of one dimer (bare Ge and bare Ge))", "what_changes": "the cover of the other sites", "here": "none"}, {"series": "dissociative adsorption, as the site changes (reaction: SiH₃CH₃(g) → SiH₂CH₃* + H*; crystal: Si; face: (001)-2×1; cover of the other sites: none; site's atoms: Ge and Ge)", "what_changes": "the site", "here": "at the two atoms of one dimer (bare Ge and bare Ge)"}], "method": {"slab": "The slab has 7 atomic layers, and was built at the bulk's r²SCAN+rVV10 lattice constants. Its lowest two layers are held, as is the underside's ending of H. The top's reconstruction and cover were chosen, and weren't tested against others. For this record DFT relaxed all but the 64 held atoms of the slab's 144 (Ge₂Si₁₁₀H₃₂), in a periodic cell of 15.37 by 15.37 Å at 90° (2.36 nm²) that is 27.5 Å high.", "dft": "Plane-wave PAW DFT in our DFT code, with a cutoff of 510 eV (around which the plane waves fade out), the single k-point (0.25, 0.25), Gaussian smearing of 0.02 eV and a dipole correction. Each gas is one molecule in a box, at the same cutoff. Structures were converged on r²SCAN+rVV10's own forces, to 0.03 eV/Å unless a doubt says otherwise, by our optimiser, in which a learned potential only chooses the next point. Each energy is then a single point with a search for lower electronic states, magnetic ones included. The values in HSE06-D3(BJ), rev-vdW-DF2 and RPBE are such single points on r²SCAN+rVV10's structures, and not those methods' own minima or saddles. RPBE has no dispersion term, so can put a state that dispersion binds, as it does a large adsorbed molecule, far too high.", "search": "Paths were searched with the potential PET-MAD (PET-MAD-S 1.6, learned from r²SCAN without spin), with D3(BJ) added. From 2 choices of reacting atoms it relaxed 221 poses with the bonds half made, tried to climb from 36 of them to saddles, and drove the bonds from 36 other starts, and found 14 paths, repeats included. Some of those tries were on this slab with its other bare atoms of group IV capped by H, since the potential can let them catch the fragments. A saddle from there was only a first guess on the bare slab. 4 of the lowest paths were then tried in DFT. The record gives one that runs downhill from the gas if there is one, and otherwise the lowest, preferring those without side reactions. Each saddle has a negative curvature in DFT, and was followed down on both sides. A lower path, or another reaction altogether, may exist. Any barrier between the gas and the path's start wasn't searched for in DFT. For the adsorbed gas, DFT also began from a like step's form, with this step's elements put in and relaxed on a learned potential.", "zero_point_terms": "They are harmonic, from the vibrations of 14 atoms at and around the reacting bonds, with all the others held. Each is for r²SCAN+rVV10's own states, and needn't suit a method whose value is between others.", "warnings": "The optimiser's points go through the program's interface for dynamics, which can warn of a trajectory's energy whenever the search jumps to an unrelated structure. A real change of electronic state at a given structure shows against its single point, and is then listed as a doubt."}, "known_errors": ["This sort of step missed our check against measurements. Against 3 measured activation energies of hydrides' and HCl's sticking on Si(001) and Ge(001), with zero-point terms added and the lowest of our mechanisms for each, r²SCAN+rVV10 was off by 0.33 eV on average (98% of their mean size), and too low in each. On the same structures the error was 0.26 eV (77%) in HSE06-D3(BJ), 0.21 eV (62%) in rev-vdW-DF2, 0.19 eV (57%) in RPBE. An apparent activation energy of sticking is only a rough measure of the saddle's energy from the gas.", "In 94 random steps of this kind, a second search with two to four times the tries found a path more than 0.1 eV lower, or one with no barrier, in 6, where barriers averaged 1.0 eV. Six slower ones hadn't ended, and neither search can find a mechanism that wasn't among its routes.", "On our structures, mostly of non-metals, VASP's single points repeated 133 of r²SCAN+rVV10's barriers to 0.008 eV on average (1% of their mean size), and 159 reaction energies to 0.012 eV (1%). A finer k-mesh moved such values by under 0.01 eV on average (under 1%), and by 0.17 eV at most.", "Energies are electronic ones, extrapolated to no smearing, with no zero-point, thermal or entropy terms and no spin–orbit coupling. They hold for this slab and coverage, and the slab's size wasn't varied for this case."], "reacting_bonds": {"site_and_mechanism": "SiH₂CH₃ goes to a surface Ge atom and H to the other", "bonds_to_form": ["Si145–Ge12", "H150–Ge11"], "bonds_to_break": ["Si145–H150"]}, "outcome": "One saddle was found on the path.", "values": [{"quantity": "barrier", "definition": "The energy of the saddle less that of the adsorbed complex. The path itself starts 0.05 eV above the latter, and no barrier between those two was calculated. In RPBE, another of the path's saddles or minima gives a larger value, which is the one given.", "eV": {"r²SCAN+rVV10": 0.6, "HSE06-D3(BJ)": 0.69, "rev-vdW-DF2": 0.71, "RPBE": 0.69}, "agreement": "The slab's 3 methods with dispersion span 0.11 eV, or 18% of r²SCAN+rVV10's value.", "zero_point_term_to_add_eV": {"r²SCAN+rVV10": -0.04}}, {"quantity": "saddle's energy from the gas", "definition": "The energy of the saddle less that of the reactants apart. It's negative where the saddle lies below the gas's level.", "eV": {"r²SCAN+rVV10": 0.03, "HSE06-D3(BJ)": 0.0, "rev-vdW-DF2": 0.2, "RPBE": 0.68}, "agreement": "The slab's 3 methods with dispersion span 0.20 eV.", "zero_point_term_to_add_eV": {"r²SCAN+rVV10": -0.02}}, {"quantity": "reverse barrier", "definition": "The energy of the saddle less that of the path's end.", "eV": {"r²SCAN+rVV10": 1.75, "HSE06-D3(BJ)": 1.82, "rev-vdW-DF2": 1.61, "RPBE": 1.6}, "agreement": "The slab's 3 methods with dispersion span 0.21 eV, or 12% of r²SCAN+rVV10's value.", "zero_point_term_to_add_eV": {"r²SCAN+rVV10": -0.05}}, {"quantity": "adsorption energy", "definition": "The energy of the adsorbed complex less that of the reactants apart. It's negative where the gas binds, before it reacts. Only places near the reacting sites were searched.", "eV": {"r²SCAN+rVV10": -0.57, "HSE06-D3(BJ)": -0.69, "rev-vdW-DF2": -0.51, "RPBE": 0.1}, "agreement": "The slab's 3 methods with dispersion agree on the sign, and span 0.18 eV, or 32% of r²SCAN+rVV10's value. RPBE, without dispersion, has the opposite sign to r²SCAN+rVV10.", "zero_point_term_to_add_eV": {"r²SCAN+rVV10": 0.02}}, {"quantity": "reaction energy", "definition": "The energy of the path's end less that of the reactants apart. It's negative where the step releases energy. The product is the minimum in which this path ends, and may not be the lowest.", "eV": {"r²SCAN+rVV10": -1.72, "HSE06-D3(BJ)": -1.81, "rev-vdW-DF2": -1.41, "RPBE": -0.92}, "agreement": "The slab's 3 methods with dispersion agree on the sign, and span 0.40 eV, or 23% of r²SCAN+rVV10's value. RPBE, without dispersion, has the same sign as r²SCAN+rVV10.", "zero_point_term_to_add_eV": {"r²SCAN+rVV10": 0.03}}], "rate_constants": {"about": "log₁₀ of rates in s⁻¹ over one saddle at one site, by harmonic transition-state theory. Each takes its method's energies, and r²SCAN+rVV10's quantum vibrations of the atoms that the zero-point terms cover, with those under 50 cm⁻¹ raised to that. The spread is that of the methods with dispersion. It isn't the whole error, since tunnelling, other paths, anharmonic motion and the other atoms' entropy are left out. None is given where a barrier is too low for the theory, or from a molecule that the method binds by under 3kT. They haven't been checked against measurements, and aren't rates of growth or etching.", "tables": [{"of": "From the gas over the saddle. It's for a free site and an ideal gas at 1 Torr, and holds while adsorbed molecules mostly desorb again. None is given where they would mostly fill the site.", "rates": [{"celsius": 400, "log10_per_second": {"r²SCAN+rVV10": 1.6, "HSE06-D3(BJ)": 1.7, "rev-vdW-DF2": 0.3, "RPBE": -3.3}, "spread_in_decades": 1.4}, {"celsius": 600, "log10_per_second": {"r²SCAN+rVV10": 1.8, "HSE06-D3(BJ)": 1.9, "rev-vdW-DF2": 0.7, "RPBE": -2.0}, "spread_in_decades": 1.2}, {"celsius": 800, "log10_per_second": {"r²SCAN+rVV10": 1.9, "HSE06-D3(BJ)": 2.0, "rev-vdW-DF2": 1.1, "RPBE": -1.2}, "spread_in_decades": 0.9}, {"celsius": 1000, "log10_per_second": {"r²SCAN+rVV10": 2.1, "HSE06-D3(BJ)": 2.2, "rev-vdW-DF2": 1.4, "RPBE": -0.5}, "spread_in_decades": 0.8}]}, {"of": "From the adsorbed complex over the saddle. The molecule can desorb instead, so this doesn't rank gases by how readily they react. In RPBE another saddle or minimum gives a larger rise, so there the step is probably slower.", "rates": [{"celsius": 400, "log10_per_second": {"r²SCAN+rVV10": 8.2, "HSE06-D3(BJ)": 7.5, "rev-vdW-DF2": 7.4, "RPBE": null}, "spread_in_decades": 0.8}, {"celsius": 600, "log10_per_second": {"r²SCAN+rVV10": 9.2, "HSE06-D3(BJ)": 8.7, "rev-vdW-DF2": 8.6, "RPBE": null}, "spread_in_decades": 0.6}, {"celsius": 800, "log10_per_second": {"r²SCAN+rVV10": 9.8, "HSE06-D3(BJ)": 9.4, "rev-vdW-DF2": 9.3, "RPBE": null}, "spread_in_decades": 0.5}, {"celsius": 1000, "log10_per_second": {"r²SCAN+rVV10": 10.3, "HSE06-D3(BJ)": 9.9, "rev-vdW-DF2": 9.8, "RPBE": null}, "spread_in_decades": 0.5}]}, {"of": "Backwards from the path's end over the saddle.", "rates": [{"celsius": 400, "log10_per_second": {"r²SCAN+rVV10": 0.1, "HSE06-D3(BJ)": -0.4, "rev-vdW-DF2": 1.1, "RPBE": 1.2}, "spread_in_decades": 1.5}, {"celsius": 600, "log10_per_second": {"r²SCAN+rVV10": 3.0, "HSE06-D3(BJ)": 2.6, "rev-vdW-DF2": 3.9, "RPBE": 3.9}, "spread_in_decades": 1.3}, {"celsius": 800, "log10_per_second": {"r²SCAN+rVV10": 4.9, "HSE06-D3(BJ)": 4.6, "rev-vdW-DF2": 5.6, "RPBE": 5.6}, "spread_in_decades": 1.0}, {"celsius": 1000, "log10_per_second": {"r²SCAN+rVV10": 6.2, "HSE06-D3(BJ)": 5.9, "rev-vdW-DF2": 6.7, "RPBE": 6.8}, "spread_in_decades": 0.8}]}]}, "notes": ["HSE06-D3(BJ)'s values are less sure, since the program warned of the surface before the step, the path's start, the saddle, the path's end and the adsorbed complex (dispersion reference change)."], "states": {"about": "All of these are r²SCAN+rVV10's, unless a key names another method. An atom's number is its place in the cell, and a bonded neighbour is any atom within about 1.3 times the sum of the covalent radii, which at a saddle can be a mere contact. Energies count from the surface before the step, with any arriving gas far away. An imaginary wavenumber is from DFT's curvature along a direction that the optimiser's model gave, so its size is a lower limit. Stiff vibrations are the harmonic ones above 1300 cm⁻¹, of the atoms around the reacting bonds alone. Bader's charges are left out where their basins were doubtful, and on a slab with covalent bonds between like atoms, where their signs can mislead. Löwdin's are on another scale, and are too positive by the electrons that their orbitals miss, as their mean shows. A slab's gap and edges are those of the whole thin slab at its k-points, surface states and underside included, so they aren't the material's own. Those points omit Γ, so they can overstate even the slab's gap, and serve only to compare states. Where a molecule has no bound empty level, its LUMO is a state of its box. The dipole is the whole cell's, and is positive where its positive end is on top.", "in_order": [{"state": "the surface before the step", "is": "a minimum", "bonded_neighbours_Å": {"Ge11": "Si23 2.38, Si27 2.38, Ge12 2.52", "Ge12": "Si28 2.47, Si24 2.47, Ge11 2.52"}, "loewdin_charges_e": {"Ge11": 0.19, "Ge12": -0.13, "mean of all atoms": 0.04}, "gap_eV": {"r²SCAN+rVV10": 0.61, "HSE06-D3(BJ)": 0.98}, "band_edges_from_the_vacuum_eV": {"r²SCAN+rVV10": {"highest_filled": -5.32, "lowest_empty": -4.72}, "HSE06-D3(BJ)": {"highest_filled": -5.48, "lowest_empty": -4.5}}, "dipole_e_Å": -0.29}, {"state": "the arriving gas", "is": "a molecule of SiCH₆", "lengths_Å": {"Si145–H150": 1.48}, "stiff_vibrations_per_cm": [1457, 1458, 2216, 2217, 2221, 3039, 3117, 3118], "bonded_neighbours_Å": {"Si145": "H152 1.48, H151 1.48, H150 1.48, C146 1.87", "H150": "Si145 1.48"}, "loewdin_charges_e": {"Si145": 0.74, "H150": -0.1, "mean of all atoms": 0.04}, "homo_lumo_gap_eV": {"r²SCAN+rVV10": 8.06, "HSE06-D3(BJ)": 8.33}}, {"state": "the adsorbed complex", "is": "a minimum off the path, the lowest that was found with the gas whole, which may lie at another site", "energy_eV": -0.57, "lengths_Å": {"Si145–H150": 1.55, "H150–Ge11": 1.87, "Si145–Ge11": 3.2}, "stiff_vibrations_per_cm": [1433, 1435, 1865, 2235, 2253, 3028, 3108, 3118], "bonded_neighbours_Å": {"Ge11": "H150 1.87, Si23 2.40, Si27 2.40, Ge12 2.55", "Si145": "H151 1.48, H152 1.48, H150 1.55, C146 1.85", "H150": "Si145 1.55, Ge11 1.87"}, "loewdin_charges_e": {"Ge11": 0.16, "Si145": 0.83, "H150": -0.09, "mean of all atoms": 0.04}, "gap_eV": {"r²SCAN+rVV10": 0.62, "HSE06-D3(BJ)": 1.0}, "dipole_e_Å": 0.09}, {"state": "the path's start", "is": "a minimum", "energy_eV": -0.53, "lengths_Å": {"Si145–Ge12": 3.97, "H150–Ge11": 1.87, "Si145–H150": 1.55}, "stiff_vibrations_per_cm": [1440, 1446, 1876, 2232, 2261, 3029, 3112, 3122], "bonded_neighbours_Å": {"Ge11": "H150 1.87, Si27 2.40, Si23 2.40, Ge12 2.55", "Ge12": "Si24 2.47, Si28 2.47, Ge11 2.55", "Si145": "H151 1.48, H152 1.48, H150 1.55, C146 1.85", "H150": "Si145 1.55, Ge11 1.87"}, "loewdin_charges_e": {"Ge11": 0.16, "Ge12": -0.18, "Si145": 0.84, "H150": -0.09, "mean of all atoms": 0.04}, "gap_eV": {"r²SCAN+rVV10": 0.64, "HSE06-D3(BJ)": 1.02}, "dipole_e_Å": 0.21}, {"state": "the saddle", "is": "a saddle", "energy_eV": 0.03, "lengths_Å": {"Si145–Ge12": 2.75, "H150–Ge11": 1.64, "Si145–H150": 1.83}, "angles_deg": {"H150–Si145–Ge12": 80, "Si145–H150–Ge11": 120}, "imaginary_wavenumber_per_cm": 256, "stiff_vibrations_per_cm": [1437, 1450, 1660, 2135, 2190, 3017, 3095, 3129], "bonded_neighbours_Å": {"Ge11": "H150 1.64, Si23 2.39, Si27 2.40, Ge12 2.51", "Ge12": "Si24 2.42, Si28 2.43, Si145 2.75, Ge11 2.51", "Si145": "H151 1.48, H152 1.50, H150 1.83, C146 1.86, Ge12 2.75", "H150": "Ge11 1.64, Si145 1.83"}, "loewdin_charges_e": {"Ge11": 0.09, "Ge12": -0.2, "Si145": 0.79, "H150": -0.04, "mean of all atoms": 0.04}, "gap_eV": {"r²SCAN+rVV10": 0.64, "HSE06-D3(BJ)": 1.02}, "dipole_e_Å": 0.02}, {"state": "the path's end", "is": "a minimum", "energy_eV": -1.72, "lengths_Å": {"Si145–Ge12": 2.38, "H150–Ge11": 1.54, "Si145–H150": 4.23}, "stiff_vibrations_per_cm": [1446, 1449, 2060, 2174, 2206, 3024, 3099, 3107], "bonded_neighbours_Å": {"Ge11": "H150 1.54, Si27 2.40, Si23 2.40, Ge12 2.50", "Ge12": "Si145 2.38, Si24 2.40, Si28 2.40, Ge11 2.50", "Si145": "H152 1.49, H151 1.49, C146 1.87, Ge12 2.38", "H150": "Ge11 1.54"}, "loewdin_charges_e": {"Ge11": 0.06, "Ge12": -0.07, "Si145": 0.65, "H150": -0.01, "mean of all atoms": 0.04}, "gap_eV": {"r²SCAN+rVV10": 0.64, "HSE06-D3(BJ)": 1.02}, "dipole_e_Å": -0.09}]}, "structures": {"about": "Positions in Å of the reacting groups and the atoms that hold them, with the vacuum along +z. The slab is periodic in its plane, so two bonded atoms may be printed a cell apart. The minima and saddles are r²SCAN+rVV10's.", "the path's start": "Ge11 8.56 7.69 14.74; Ge12 11.01 7.68 15.44; Si23 7.79 5.64 13.77; Si24 11.43 5.87 13.81; Si27 7.79 9.74 13.77; Si28 11.43 9.50 13.81; Si145 7.86 7.52 17.84; C146 8.69 9.04 18.48; H147 8.84 8.95 19.56; H148 9.67 9.18 18.02; H149 8.09 9.93 18.29; H150 7.57 7.72 16.33; H151 8.66 6.28 17.93; H152 6.49 7.32 18.37", "the saddle": "Ge11 8.44 7.68 14.80; Ge12 10.91 7.69 15.23; Si23 7.79 5.62 13.77; Si24 11.44 5.82 13.78; Si27 7.79 9.76 13.78; Si28 11.44 9.56 13.78; Si145 9.52 7.49 17.59; C146 10.20 9.09 18.24; H147 10.03 9.14 19.32; H148 11.26 9.19 18.03; H149 9.68 9.94 17.79; H150 8.13 7.66 16.41; H151 10.29 6.23 17.76; H152 8.27 7.22 18.37", "the path's end": "Ge11 8.31 7.69 15.02; Ge12 10.80 7.69 15.08; Si23 7.80 5.69 13.80; Si24 11.42 5.79 13.75; Si27 7.80 9.69 13.80; Si28 11.42 9.58 13.73; Si145 11.96 7.84 17.16; C146 11.95 9.60 17.76; H147 12.44 9.68 18.74; H148 12.49 10.25 17.07; H149 10.93 9.98 17.86; H150 7.79 7.69 16.46; H151 13.35 7.37 16.90; H152 11.33 6.91 18.14"}, "run_times": ["relaxations with the learned potential PET-MAD and D3(BJ) (144 atoms): 112 s on 8 vCPUs (AMD EPYC).", "r²SCAN+rVV10 relaxation in our DFT code, with the learned potential PET-MAD choosing the steps, 7 runs (144 to 152 atoms): 55 to 279 s each on 16 vCPUs (AMD EPYC, AMD EPYC 9755).", "r²SCAN+rVV10 single point in our DFT code, with a search for lower electronic states, 10 runs (144 to 152 atoms): 121 to 430 s each on 16 vCPUs (AMD EPYC, AMD EPYC 9755).", "search for the step's paths with the learned potential PET-MAD and D3(BJ), 2 runs (152 to 166 atoms): 3,012 to 6,585 s each on 16 vCPUs (AMD EPYC).", "r²SCAN+rVV10 relaxation of a molecule in our DFT code, with the learned potential PET-MAD choosing the steps (8 atoms): 19 s on 8 vCPUs (AMD EPYC).", "r²SCAN+rVV10 single point of a molecule in our DFT code, with a search for lower electronic states (8 atoms): 18 s on 8 vCPUs (AMD EPYC).", "r²SCAN+rVV10 search for saddles and their ends in our DFT code, with the learned potential PET-MAD choosing the steps (152 atoms): 1,571 s on 16 vCPUs (AMD EPYC).", "rev-vdW-DF2 single point of a molecule in our DFT code, with a search for lower electronic states (8 atoms): 14 s on 8 vCPUs (AMD EPYC).", "RPBE single point of a molecule in our DFT code, with a search for lower electronic states (8 atoms): 9 s on 8 vCPUs (AMD EPYC).", "HSE06-D3(BJ) single point of a molecule in our DFT code, with a search for lower electronic states (8 atoms): 14 s on 8 vCPUs (AMD EPYC).", "rev-vdW-DF2 single point in our DFT code, with a search for lower electronic states (144 atoms): 60 s on 16 vCPUs (AMD EPYC).", "RPBE single point in our DFT code, with a search for lower electronic states (144 atoms): 62 s on 16 vCPUs (AMD EPYC).", "HSE06-D3(BJ) single point in our DFT code, with a search for lower electronic states (144 atoms): 25 s on one H200.", "rev-vdW-DF2 single points on 4 structures in our DFT code, with a search for lower electronic states (152 atoms): 817 s on 16 vCPUs (AMD EPYC 9755).", "RPBE single points on 4 structures in our DFT code, with a search for lower electronic states (152 atoms): 557 s on 16 vCPUs (AMD EPYC 9755).", "HSE06-D3(BJ) single points on 4 structures in our DFT code, with a search for lower electronic states (152 atoms): 90 s on one H100.", "r²SCAN+rVV10 force constants by finite differences in our DFT code, 5 runs (144 to 152 atoms): 476 to 2,489 s each on 16 vCPUs (AMD EPYC, AMD EPYC 9755, Intel Xeon).", "r²SCAN+rVV10 force constants by finite differences in our DFT code (8 atoms): 98 s on 8 vCPUs (AMD EPYC).", "search for paths from the adsorbed complex with the learned potential PET-MAD and D3(BJ) (152 atoms): 4,208 s on 8 vCPUs (AMD EPYC 9755)."]}